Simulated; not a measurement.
{"formula": "Nb6VZn", "space_group": "I4/mmm", "property": "Bader charges", "method": {"name": "r²SCAN, with Bader's analysis of the density", "program": "our DFT code", "known_error": "In our tests on over 100 crystals, our DFT code's and VASP's mean charges of an element differed by 0.01 e in the median, and by about 0.3 e at most, in perchlorates, where our DFT code's match a calculation with all the electrons."}, "notes": ["Sites are numbered by element in the order of the structure's list, and are given only where an element's atoms differ by 0.05 e or more.", "A Bader charge is not an oxidation state: in a salt it's usually smaller, and in an alloy it also counts how the atoms share the space.", "Our own script averages the atoms' charges, and gives any maximum of the density on a bond between two like atoms of a non-metal or metalloid to those atoms.", "Electrons between the atoms, as in an electride, count as an atom's unless the density has a maximum there.", "The remaining notes are on the crystal's structure and ground state.", "r²SCAN can give a metal moments that are too large, or that the real one lacks, and can choose the wrong order."], "structure": {"cell": {"a": 4.665, "c": 12.611}, "sites": [["Nb", "4e", 0, 0, 0.2456], ["Nb", "8g", 0, 0.5, 0.1221], ["V", "2a", 0, 0, 0], ["Zn", "2b", 0, 0, 0.5]], "relaxed_in": "r²SCAN", "starting_structure": "a calculated one from the Alexandria database"}, "values": {"mean_charges_e": {"Nb": 0.09, "V": 0.17, "Zn": -0.7}, "charges_of_unlike_sites_e": {"Nb1": -0.04, "Nb2": 0.15}, "mean_basin_volumes_Å3": {"Nb": 17.8, "V": 14.1, "Zn": 16.3}}, "ground_state": {"method": "r²SCAN", "program": "our DFT code", "energy_above_hull_meV_per_atom": 101, "magnetic_order": "antiferromagnetic"}, "run_times": {"this_property": ["Our DFT code, r²SCAN single point with Bader charges (16 atoms, 400 k-points, spin-polarised): 66 s on 16 vCPUs (Intel Xeon)."]}}